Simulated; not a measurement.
{"formula": "Sc4IrTe", "space_group": "Pnma", "property": "Mössbauer parameters", "of": {"nucleus": "193Ir"}, "method": {"name": "r²SCAN", "program": "dft", "known_error": "These runs use's own PAW data, which differ from the ground state's."}, "notes": ["Spin–orbit coupling is left out, which can move the gradients at and beside Ir and Te. In our tests it moved some heavy elements' by next to nothing, and Bi's in Bi₂Se₃ by over half."], "values": {"sites": {"Ir": {"isomer_shift_mm_per_s": 2.6, "quadrupole_splitting_mm_per_s": 3.98, "Vzz_1e21_V_per_m2": 24.8, "asymmetry": 0.49, "Vzz_axis": "along b"}}}, "structure": {"cell": {"a": 7.511, "b": 3.846, "c": 18.065}, "sites": [["Sc", "4c", 0.0014, 0.25, 0.0668], ["Sc", "4c", 0.0447, 0.25, 0.7896], ["Sc", "4c", 0.1367, 0.25, 0.5467], ["Sc", "4c", 0.1455, 0.25, 0.353], ["Ir", "4c", 0.2548, 0.25, 0.9483], ["Te", "4c", 0.2614, 0.25, 0.1912]], "relaxed_in": "r²SCAN", "starting_structure": "a calculated one from the Alexandria database"}, "ground_state": {"method": "r²SCAN", "program": "dft", "energy_above_hull_meV_per_atom": 2, "magnetic_order": "none"}, "notes_on_the_results": {"notes": ["The parameters are for atoms at rest. Velocities are for the γ ray of 73 keV. The splitting has the sign of eQVzz, for the ground level's tabulated quadrupole moment Q of +751 mb (Stone, IAEA, INDC(NDS)-0833, 2021).", "By Löwdin's projections in the DFT code, Ir's d orbitals hold 8.14 electrons, and dxy + dx²−y² − (dxz + dyz)/2 − dz² is 0.00, with z along the axis of Vzz. These counts move charge from anions to cations, so they compare only between sites with like neighbours, and to about 0.03 electron. A positive imbalance makes Vzz more positive, but uneven p orbitals, which aren't counted, often outweigh it.", "The isomer shift is against Ir metal, from the density at the nucleus by a straight line that is fitted to the measured shifts of 7 sites. So few sites make the known error itself unsure, and five of them are complex ions, which we calculated in salts of our own choice."]}, "run_times": {"this_property": ["r²SCAN single point with electric field gradients (24 atoms, 378 k-points): 1.8 min on 16 vCPUs (Intel Xeon).", "r²SCAN single point with electric field gradients on a coarser k-mesh as a check (24 atoms, 180 k-points): 2.6 min on 4 vCPUs (Intel Xeon).", "r²SCAN single point (24 atoms, 180 k-points): 43 s on 16 vCPUs (AMD EPYC).", "Together these used 50 vCPU-minutes."]}}